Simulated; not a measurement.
{"property": "core-level binding energies and their shifts (XPS)", "surface": "bare GaAs(110)", "species": "What this step leaves on the surface.", "step": "Dissociative adsorption, on bare GaAs(110): NH₃ dissociates at a bond to H", "equation": "NH₃ → NH₂* + H*", "notation": "A star marks what is bound to the surface.", "molecules": ["NH₃, ammonia"], "structure_from": "r²SCAN+rVV10 in our DFT code relaxed it, after a search with a learned potential. In that functional the step's energy is -0.21 eV, where a negative one is downhill. That doesn't show that the step occurs, and the product may have lower forms.", "series": ["Core levels after a step on several surfaces: NH₃ dissociates at a bond to H, changing the surface", "Core levels after a step on bare GaAs(110): HY dissociates at a bond to H, changing the molecule HY"], "slab": "The slab was cut from the bulk crystal, with 5 atomic layers and a bare, relaxed back. The lowest 2 are held. Here its cell has 30 Ga, 30 As, N and 3 H in all, on 1.35 nm², which makes 0.74 of the added species per nm².", "definition": "A binding energy is the energy that takes one electron out of that atom's core shell, with the other electrons relaxed and the nuclei held, as in the main line of an X-ray photoelectron spectrum (XPS). It counts from the clean face's vacuum level, with the substrate's own lines held where they are on the clean face, as spectra are aligned in practice. A measured spectrum counts from the sample's Fermi level, and so lies several eV lower, so it's the distances between the lines here, the substrate's included, that compare with one. A shift is this line less the other, so that a positive one is a higher binding energy. Its initial-state part is the change in the depth of the shell's Kohn–Sham level without a hole, and its final-state part is the rest, which is negative where the hole is better screened. Satellites, multiplets and vibrations are left out.", "method": "Plane-wave PAW DFT in VASP 6.6.1, in r²SCAN, HSE06 and PBEsol, all on that one structure, with a cutoff of 450 eV, real-space projectors, Gaussian smearing of 0.05 eV, a shifted 2×2 mesh, and the Coulomb kernel cut off across the vacuum. The PAW files are Ga_d, As_GW, N_GW and H. Each energy is the difference of two self-consistent total energies, with and without the hole (ΔSCF). The hole is spherical and has no spin, and the rest of the core is frozen. The runs have no spin. The electron leaves the slab. Our own classical correction turns the thin slab, with a hole in every cell, into a thick solid with one hole. It treats the hole as a charge in a layered dielectric (after Komsa and Pasquarello, Phys. Rev. Lett. 110, 095505, 2013), whose permittivity is the slab's own answer to a field in r²SCAN. With a hole the bands' fillings are held, with few or no empty bands, so VASP's warnings of too few bands and of their order are expected. The energy is minimised until a step gains under 3 meV, or for at most 16 steps (twice, if those still gain over 30), in PBEsol from the ground state's orbitals, and then in each other functional from the last one's. That aims at the state which grows out of the ground state, though where the hole pulls an empty level down, electrons can drift into it. HSE06 took one point of that mesh, plus r²SCAN's change from there to the whole mesh. Charges are Bader's, from critic2, and count the hole's own. They're only a rough guide to a shift, since a hole makes its atom's basin swell, and the border between two atoms of one element moves easily. So a species' gain of Bader electrons overstates what the hole draws from the slab, most of all where its atom is bonded to the surface. A bond here is a distance within about 0.4 Å of the sum of two covalent radii.", "scale": "The calculation gives only differences, so each functional is made to match one measured line of each element, which no shift depends on: N 1s at 405.52 eV in NH3 gas (as given by Jana and Herbert, 2023); Ga 2p3/2 at 1116.4 eV from the Fermi level in gallium (as given by the X-Ray Data Booklet), with HSE06 made to match r²SCAN on GaMe3 gas instead; As 3d5/2 at 41.7 eV from the Fermi level in arsenic (as given by the X-Ray Data Booklet), with HSE06 made to match r²SCAN on AsH3 gas instead. ", "known_errors": "Our lab check was on bare and ended faces of Si, Ge, diamond and SiC, small organic molecules on Si and Ge, and bare III–V faces. r²SCAN missed 31 measured shifts between two lines of one element in one sample by 0.12 eV on average, or 25% of their mean size (HSE06 by 0.12 eV and PBEsol by 0.14 eV), and by 0.6 at most, and had the right sign in 24 of the 25 of 0.2 eV or more. It missed 6 distances between lines of unlike elements by 0.17 eV on average, or 0.06% (HSE06 by 0.16 eV and PBEsol by 0.24 eV), and by 0.3 at most. In a change of those from one species or surface to another it missed by 0.23 eV, or 25% of the changes' mean size. That met our own marks. It had no case like this one, with such a species on this sort of substrate, so these values' errors may be larger. The scale of Ga and As is set in a metallic crystal, and carries over to other materials less well. On such scales r²SCAN's binding energies of gases were off from measurements by -0.1 to +0.1 eV for Sn, -1.2 to -0.3 eV for Ti, -1.1 to -0.3 eV for Cr, +0.3 to +0.4 eV for Fe and +0.2 to +0.9 eV for Co (at most 0.3%), and no other element was tested. A distance between such a line and another element's has that error too, and shifts between like compounds should be surer. On the molecules by which we chose the PAW files, r²SCAN's shifts differed on average from those of all-electron PySCF, whose whole core relaxes, by 0.04 eV for N (1%; 8 molecules; 0.02 eV in the final-state part alone), 0.04 eV for Ga (2%; 4 molecules; 0.29 eV in the final-state part alone) and 0.07 eV for As (3%; 3 molecules; 0.03 eV in the final-state part alone). In tests on a few insulators and semiconductors, a line moved by 0.03 eV on average and 0.16 at most with the holes twice as far apart, at the same coverage (21 holes, in PBEsol); by 0.03 eV on average and 0.10 at most with a thicker slab (9 holes, in PBEsol); by 0.01 eV on average and 0.08 at most with a finer k-mesh (15 holes, in PBEsol); by 0.03 eV on average and 0.13 at most with a cutoff of 600 eV and exact projectors (9 holes, in r²SCAN). Between our thin slabs of one compound, the distance of the substrate's own lines from each other varies by up to about 0.4 eV (0.7 in SrTiO₃). No shift of a surface species from a free molecule was checked against measurements, and such a one also has the error of the face's vacuum level. The lines are for this coverage, and include the field of the species in the other cells. In three PBEsol tests outside metals, a quarter of the coverage moved a line by 0.14 to 0.37 eV, or 14 to 27% of the species' change to the vacuum level. A line also depends on its structure: bonds 0.02 Å shorter moved one molecule's Hf 4f by 0.22 eV.", "substrate": {"about": "Its own lines are of a hole on one atom near the clean slab's middle, which is only 4 Å under its outermost atoms, moved by their initial-state shifts to the mean of that element's atoms there.", "binding_energy_eV": {"Ga 2p3/2": {"r²SCAN": 1121.82, "HSE06": 1121.84, "PBEsol": 1121.66}, "As 3d5/2": {"r²SCAN": 45.7, "HSE06": 45.74, "PBEsol": 45.76}}, "electronic_permittivity_in_the_slab's_middle_in_r²SCAN": 12.1, "change_of_the_vacuum_level_from_the_clean_face's_in_r²SCAN_eV": 0.04}, "lines": [{"line": "N 1s", "atom": "N1", "which_is": "N in NH2, bonded to 2 H, and to Ga of the surface", "atoms_like_it_with_itself": 1, "bond_lengths_ang": {"H": [1.01, 1.01], "surface Ga": [1.85]}, "height_over_the_clean_face's_outermost_heavy_atom_ang": 1.4, "binding_energy_eV": {"r²SCAN": 401.86, "HSE06": 401.82, "PBEsol": 401.94}, "shifts": [{"from": "free NH3's N bonded to 3 H", "eV": {"r²SCAN": -3.66, "HSE06": -3.7, "PBEsol": -3.58}, "initial-state_part_in_r²SCAN_eV": -0.19, "final-state_part_in_r²SCAN_eV": -3.47}], "in_r²SCAN": {"bader_charge_without_and_with_the_hole_e": [-1.35, -1.26], "species'_gain_of_bader_electrons_with_the_hole": 0.38, "correction_for_the_hole's_images_already_included_eV": 2.29}}, {"line": "Ga 2p3/2", "atom": "Ga2", "which_is": "surface Ga bonded to 3 As, and to N of the species", "atoms_like_it_with_itself": 1, "bond_lengths_ang": {"As": [2.43, 2.48, 2.56], "species N": [1.85]}, "height_over_the_clean_face's_outermost_heavy_atom_ang": -0.1, "binding_energy_eV": {"r²SCAN": 1121.53, "HSE06": 1121.54, "PBEsol": 1121.4}, "shifts": [{"from": "the substrate's own line", "eV": {"r²SCAN": -0.29, "HSE06": -0.29, "PBEsol": -0.25}, "initial-state_part_in_r²SCAN_eV": -0.71, "final-state_part_in_r²SCAN_eV": 0.42}], "in_r²SCAN": {"bader_charge_without_and_with_the_hole_e": [1.02, 1.05], "correction_for_the_hole's_images_already_included_eV": 2.08}}, {"line": "As 3d5/2", "atom": "As3", "which_is": "surface As bonded to H and 3 Ga", "atoms_like_it_with_itself": 1, "bond_lengths_ang": {"H": [1.51], "Ga": [2.43, 2.46, 2.56]}, "height_over_the_clean_face's_outermost_heavy_atom_ang": -0.3, "binding_energy_eV": {"r²SCAN": 46.3, "HSE06": 46.33, "PBEsol": 46.29}, "shifts": [{"from": "the substrate's own line", "eV": {"r²SCAN": 0.61, "HSE06": 0.6, "PBEsol": 0.53}, "initial-state_part_in_r²SCAN_eV": 0.2, "final-state_part_in_r²SCAN_eV": 0.41}], "in_r²SCAN": {"bader_charge_without_and_with_the_hole_e": [-0.28, -0.36], "correction_for_the_hole's_images_already_included_eV": 2.06}}], "agreement_of_the_functionals": {"shifts_whose_sign_they_agree_on": 3, "shifts_whose_sign_they_disagree_on": 0, "their_mean_span": "0.08 eV, or 5% of the shifts' mean size"}, "clean_face's_top_atoms'_binding_energies_in_r²SCAN_eV": ["As bonded to 3 Ga, 0.0 Å deep: 45.49", "Ga bonded to 3 As, 0.7 Å deep: 1122.11"], "structure": {"about": "In Å, with z along the outward normal. The atoms with lines are numbered, and the rest of the species and the slab's nearest atoms follow.", "cell_ang": [[11.98, 0.0, 0.0], [0.0, 11.295, 0.0], [0.0, 0.0, 21.0]], "atoms": ["N1 0.00 0.00 0.00", "Ga2 0.24 0.95 -1.57", "As3 -1.94 2.27 -1.80", "H -0.58 -0.83 -0.09", "H 0.86 -0.28 0.45", "H -2.15 3.22 -0.65", "Ga -4.14 1.31 -2.13", "As 2.03 2.60 -1.41", "Ga -1.98 3.81 -3.72", "As 0.02 -0.40 -3.64", "As -1.98 -3.09 -1.45", "As 2.01 -3.08 -1.45"]}, "run_times": ["the ground state of a slab in VASP, in PBEsol and then r²SCAN, with its answer to a field (64 atoms): 886 s on 16 vCPUs (AMD EPYC).", "the ground state of a slab in VASP, in PBEsol and then r²SCAN and then HSE06 (64 atoms): 1,069 s on 16 vCPUs (AMD EPYC).", "a core hole of a slab in VASP, in PBEsol and then r²SCAN, 3 runs (64 atoms): 351 to 536 s each on 16 vCPUs (Intel Xeon).", "a core hole of a slab in VASP, in PBEsol and then r²SCAN and then HSE06, 3 runs (64 atoms): 666 to 840 s each on 16 vCPUs (Intel Xeon)."]}